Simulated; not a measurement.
{"material": "amorphous Al₀.₆Zr₀.₄O₁.₇ on 4H-SiC", "family": "amorphous insulators on GaN and silicon carbide", "design": {"channel": "4H-SiC", "host": "Al", "guest": "Zr", "share": 0.4, "nitrogen": 0}, "what": "one cell of amorphous Al₀.₆Zr₀.₄O₁.₇", "formula": "Al24Zr16O68", "method": "Quenched from the melt with the learned potential PET-MAD, which also gave the vibrations, and relaxed with its cell in r²SCAN (our DFT code). The gap with vibrations is from one snapshot, so its difference from the gap at rest is noisy. A gap is at Γ. It passes over one filled level for every 20 anions, and up to as many empty ones that are spread over fewer than ten atoms. The optical permittivity is from r²SCAN in VASP.", "check_against_measurements": {"summary": "Barriers for holes were compared with 18 photoemission values from three groups, mostly of simple oxides on GaN. A change of insulator within one group's values was 0.63 eV off, against 1.03 eV for predicting no change, but among the metal oxides alone it was hardly better than predicting no change. Barriers for electrons failed the same check (1.6 eV off, no better than no change), and oxynitrides, the interface's own dipole and the other properties are unchecked.", "properties": {"barrier for holes": {"bar": "missed, with an error in a change of 0.63 eV, where 0.5 was allowed and predicting no change gives 1.03", "least_change_taken_as_resolved": "0.65 eV"}}, "failed": {"barrier for electrons": "an error in a change of 1.63 eV, against a bar of 0.50 and 1.60 for predicting no change"}}, "known_limit": "Against 12 measured cases on GaN and SiC, ten of this method's conduction edges were within about 0.8 eV, as often high as low. MgO's was about 3 eV too low, and that of an oxide of Al and Ti 1.5 eV too high. So a change in the barrier for electrons between insulators was no better than predicting none.", "caveats": ["By our own rule, a cell is partly crystallised if its cations' strongest Bragg peak is over half a perfect crystal's. Glassy ones have 0.15 to 0.4 of it, and some lie between.", "The hybrid's gaps of these glasses can miss those of real films by about 2 eV either way. Silica's is 9.9 eV against a measured 8.9 (Afanas'ev and Stesmans, 2000), and MgO's barriers on GaN are 2.3 eV for holes and 0.1 for electrons, against a measured 1.2 and 2.8 (Supardan and colleagues, 2019)."], "quench_ps": 14.7, "partly_crystallised": false, "density_g_cm3": 3.747, "optical_permittivity_zz": 3.236, "gap_ev": {"r2scan": 4.556, "hse06": 5.736, "dielectric_dependent_pbe0": 6.903, "dielectric_dependent_pbe0_with_vibrations": 6.74}, "cations": {"Al": {"anions_around": 4.208, "median_bond_angstrom": 1.772}, "Zr": {"anions_around": 6.312, "median_bond_angstrom": 2.129}}, "largest_force_left_ev_angstrom": 0.035, "structure_from_learned_potential": {"lattice_angstrom": [[11.248, 0.0, 0.0], [0.0, 11.248, 0.0], [0.0, 0.0, 11.248]], "sites_fractional": [["O", 0.584, 0.688, 0.3727], ["O", 0.3092, 0.6947, 0.3853], ["O", 0.0523, 0.2415, 0.1714], ["O", 0.6404, 0.5507, 0.5847], ["O", 0.3751, 0.5218, 0.5339], ["O", 0.6732, 0.9647, 0.1519], ["Zr", 0.219, 0.8052, 0.2921], ["Zr", 0.6299, 0.8457, 0.9798], ["Al", 0.7002, 0.9014, 0.5214], ["O", 0.6841, 0.2263, 0.9333], ["Al", 0.6376, 0.1063, 0.2084], ["O", 0.404, 0.8952, 0.3245], ["O", 0.3145, 0.8318, 0.7737], ["Zr", 0.6877, 0.6542, 0.7376], ["Zr", 0.3263, 0.7963, 0.9516], ["O", 0.7658, 0.6014, 0.1818], ["Al", 0.5059, 0.5494, 0.9295], ["Zr", 0.1821, 0.0365, 0.7657], ["O", 0.7466, 0.4828, 0.3911], ["O", 0.9624, 0.8686, 0.5954], ["Al", 0.3088, 0.5278, 0.0823], ["Al", 0.2211, 0.5401, 0.5633], ["Al", 0.8017, 0.0824, 0.4173], ["O", 0.4068, 0.6122, 0.1698], ["O", 0.9386, 0.0618, 0.3366], ["O", 0.9885, 0.3495, 0.7025], ["Al", 0.4517, 0.1708, 0.7824], ["O", 0.1809, 0.2018, 0.763], ["O", 0.8486, 0.822, 0.0886], ["O", 0.75, 0.9147, 0.3753], ["Al", 0.8782, 0.4611, 0.7007], ["O", 0.561, 0.9748, 0.5456], ["O", 0.2121, 0.4479, 0.6843], ["O", 0.9841, 0.5772, 0.0233], ["Zr", 0.5661, 0.5683, 0.2083], ["O", 0.3014, 0.0743, 0.1513], ["Al", 0.0923, 0.6857, 0.0477], ["O", 0.0686, 0.8143, 0.3992], ["O", 0.473, 0.7015, 0.9466], ["Al", 0.1175, 0.5396, 0.2868], ["O", 0.6515, 0.1211, 0.3669], ["O", 0.758, 0.9675, 0.9042], ["O", 0.2354, 0.6384, 0.9925], ["Zr", 0.8094, 0.5546, 0.9986], ["Al", 0.7365, 0.3553, 0.4812], ["Al", 0.8539, 0.5474, 0.2981], ["Al", 0.3406, 0.0389, 0.3018], ["O", 0.3949, 0.1447, 0.4], ["O", 0.5198, 0.3982, 0.2099], ["O", 0.866, 0.3772, 0.0289], ["Zr", 0.9962, 0.7051, 0.5295], ["O", 0.1657, 0.6861, 0.612], ["Al", 0.444, 0.7694, 0.4138], ["Zr", 0.0473, 0.3884, 0.0795], ["O", 0.4634, 0.2689, 0.6639], ["O", 0.4671, 0.9362, 0.9714], ["O", 0.5805, 0.078, 0.7627], ["O", 0.192, 0.9412, 0.5985], ["O", 0.6059, 0.7492, 0.1325], ["O", 0.5056, 0.142, 0.1346], ["O", 0.7833, 0.3616, 0.6302], ["O", 0.7285, 0.6999, 0.9159], ["Al", 0.2636, 0.8031, 0.6272], ["Al", 0.4056, 0.0752, 0.0272], ["O", 0.8825, 0.1096, 0.063], ["O", 0.5987, 0.8148, 0.7821], ["O", 0.1187, 0.375, 0.925], ["O", 0.5408, 0.5395, 0.7786], ["O", 0.2497, 0.0071, 0.9386], ["Zr", 0.4823, 0.918, 0.7013], ["O", 0.5824, 0.3306, 0.487], ["Al", 0.1341, 0.3506, 0.7717], ["Zr", 0.0656, 0.9835, 0.4675], ["O", 0.1143, 0.5492, 0.4428], ["O", 0.2619, 0.8466, 0.117], ["Zr", 0.7442, 0.8106, 0.2286], ["O", 0.6238, 0.4952, 0.0241], ["O", 0.71, 0.7581, 0.5771], ["O", 0.8503, 0.6793, 0.3905], ["O", 0.1951, 0.9932, 0.3438], ["Zr", 0.5252, 0.159, 0.5026], ["O", 0.797, 0.5177, 0.8195], ["O", 0.9792, 0.4758, 0.2533], ["Al", 0.7077, 0.6337, 0.469], ["O", 0.4116, 0.8004, 0.5687], ["Zr", 0.4972, 0.4441, 0.6191], ["O", 0.3653, 0.0556, 0.7209], ["O", 0.1146, 0.6793, 0.2072], ["O", 0.0508, 0.9878, 0.1261], ["O", 0.0071, 0.109, 0.5935], ["O", 0.7942, 0.015, 0.5664], ["Al", 0.7152, 0.1066, 0.8353], ["Al", 0.9133, 0.0073, 0.679], ["Zr", 0.5416, 0.3095, 0.061], ["Al", 0.8963, 0.236, 0.6283], ["O", 0.703, 0.2436, 0.1629], ["Al", 0.1949, 0.9837, 0.082], ["O", 0.8336, 0.2304, 0.4715], ["O", 0.4297, 0.2008, 0.9328], ["O", 0.0693, 0.8168, 0.9697], ["O", 0.4056, 0.444, 0.9889], ["O", 0.0036, 0.9836, 0.8109], ["Zr", 0.9335, 0.9385, 0.9821], ["Al", 0.9802, 0.1105, 0.1912], ["O", 0.8371, 0.1398, 0.744], ["Al", 0.7976, 0.2387, 0.0411], ["O", 0.1985, 0.4626, 0.1725], ["O", 0.8902, 0.5988, 0.6274]]}, "structure_after_r2scan": {"lattice_angstrom": [[11.402, 0.421, 0.032], [0.421, 11.228, -0.058], [0.032, -0.058, 11.076]], "sites_fractional": [["O", 0.5901, 0.6883, 0.3745], ["O", 0.3118, 0.7317, 0.4343], ["O", 0.0538, 0.2283, 0.1691], ["O", 0.6397, 0.5606, 0.586], ["O", 0.3742, 0.5233, 0.5517], ["O", 0.6763, 0.97, 0.1477], ["Zr", 0.2344, 0.7872, 0.2832], ["Zr", 0.6286, 0.8653, 0.9848], ["Al", 0.6984, 0.9041, 0.5256], ["O", 0.6823, 0.2325, 0.9369], ["Al", 0.6435, 0.1127, 0.2106], ["O", 0.418, 0.891, 0.319], ["O", 0.3085, 0.8358, 0.7583], ["Zr", 0.6723, 0.6622, 0.7429], ["Zr", 0.2826, 0.786, 0.936], ["O", 0.7612, 0.5989, 0.18], ["Al", 0.4983, 0.5587, 0.9326], ["Zr", 0.1778, 0.023, 0.7547], ["O", 0.758, 0.4818, 0.3965], ["O", 0.9688, 0.8663, 0.5869], ["Al", 0.305, 0.5331, 0.0982], ["Al", 0.221, 0.5338, 0.5717], ["Al", 0.8017, 0.0757, 0.419], ["O", 0.3784, 0.6283, 0.2024], ["O", 0.9359, 0.0521, 0.3321], ["O", 0.9788, 0.3426, 0.6959], ["Al", 0.4478, 0.1798, 0.7869], ["O", 0.1599, 0.1881, 0.7597], ["O", 0.8634, 0.8184, 0.0953], ["O", 0.7497, 0.9122, 0.3766], ["Al", 0.8735, 0.4632, 0.6826], ["O", 0.558, 0.9826, 0.5499], ["O", 0.1937, 0.4354, 0.6803], ["O", 0.9765, 0.5695, 0.027], ["Zr", 0.5572, 0.5923, 0.2063], ["O", 0.3102, 0.0761, 0.1474], ["Al", 0.0809, 0.6718, 0.0472], ["O", 0.0788, 0.8057, 0.3895], ["O", 0.4425, 0.7046, 0.9524], ["Al", 0.1184, 0.5295, 0.2846], ["O", 0.6524, 0.1223, 0.3701], ["O", 0.7625, 0.9679, 0.9046], ["O", 0.2247, 0.6231, 0.9917], ["Zr", 0.8047, 0.553, 0.9947], ["Al", 0.7348, 0.352, 0.4764], ["Al", 0.8533, 0.543, 0.2953], ["Al", 0.3417, 0.0317, 0.3027], ["O", 0.3902, 0.1403, 0.4008], ["O", 0.5302, 0.4223, 0.2172], ["O", 0.8668, 0.3733, 0.0293], ["Zr", 0.0071, 0.7014, 0.5225], ["O", 0.1683, 0.6851, 0.6178], ["Al", 0.4588, 0.7805, 0.4242], ["Zr", 0.0482, 0.3784, 0.0797], ["O", 0.4648, 0.2753, 0.6647], ["O", 0.4759, 0.9634, 0.9648], ["O", 0.5786, 0.0835, 0.7674], ["O", 0.204, 0.9357, 0.5792], ["O", 0.6039, 0.7616, 0.1359], ["O", 0.5091, 0.1631, 0.1477], ["O", 0.7738, 0.3632, 0.6301], ["O", 0.717, 0.702, 0.9254], ["Al", 0.2806, 0.7884, 0.5976], ["Al", 0.4227, 0.0949, 0.0389], ["O", 0.8833, 0.1067, 0.0603], ["O", 0.5956, 0.8253, 0.7929], ["O", 0.1122, 0.3652, 0.9215], ["O", 0.5401, 0.5425, 0.7827], ["O", 0.2251, 0.9832, 0.9298], ["Zr", 0.4739, 0.9271, 0.7108], ["O", 0.5838, 0.333, 0.4829], ["Al", 0.1205, 0.3397, 0.7656], ["Zr", 0.0708, 0.9743, 0.4587], ["O", 0.1306, 0.5496, 0.4387], ["O", 0.2685, 0.845, 0.1124], ["Zr", 0.751, 0.8051, 0.2294], ["O", 0.6219, 0.504, 0.0217], ["O", 0.7158, 0.7607, 0.5835], ["O", 0.8485, 0.6823, 0.3779], ["O", 0.1987, 0.9805, 0.3266], ["Zr", 0.5205, 0.1631, 0.5013], ["O", 0.8042, 0.5345, 0.8066], ["O", 0.9842, 0.4712, 0.2557], ["Al", 0.7217, 0.6333, 0.4753], ["O", 0.443, 0.799, 0.5827], ["Zr", 0.5096, 0.4465, 0.621], ["O", 0.3595, 0.0699, 0.7299], ["O", 0.121, 0.6692, 0.2053], ["O", 0.0574, 0.9807, 0.1188], ["O", 0.0025, 0.0983, 0.5901], ["O", 0.7899, 0.0126, 0.5697], ["Al", 0.7127, 0.1084, 0.8354], ["Al", 0.9127, 0.002, 0.6761], ["Zr", 0.546, 0.3237, 0.0668], ["Al", 0.8907, 0.2312, 0.629], ["O", 0.7074, 0.2465, 0.1682], ["Al", 0.2035, 0.9898, 0.0853], ["O", 0.8325, 0.2231, 0.4707], ["O", 0.429, 0.2175, 0.9399], ["O", 0.0747, 0.7987, 0.9595], ["O", 0.4112, 0.4555, 0.0039], ["O", 0.0026, 0.9718, 0.8066], ["Zr", 0.9393, 0.9335, 0.9793], ["Al", 0.9798, 0.1032, 0.1885], ["O", 0.8338, 0.1393, 0.7457], ["Al", 0.7985, 0.2406, 0.0415], ["O", 0.2024, 0.4475, 0.1717], ["O", 0.8991, 0.585, 0.5919]]}, "run_times": ["r²SCAN and HSE06 on the channel's crystal in our DFT code (8 atoms): 8 s on 16 vCPUs (Intel Xeon).", "melt, quench and vibrations of the glass with PET-MAD, 6 runs (108 atoms): 985 to 3,198 s each on 4 vCPUs (AMD EPYC, Intel Xeon).", "r²SCAN relaxation of the glass in our DFT code, 6 runs (108 atoms): 69 to 282 s each on 16 vCPUs (AMD EPYC, Intel Xeon).", "levels of the glass in our DFT code, once with HSE06 and twice with dielectric-dependent PBE0, 6 runs (108 atoms): 236 to 320 s each on 16 vCPUs (AMD EPYC).", "melt and quench of the insulator on the channel with PET-MAD, 10 runs (288 atoms): 1,378 to 4,915 s each on 16 vCPUs (AMD EPYC, Intel Xeon).", "r²SCAN relaxation of the stack in our DFT code, 10 runs (384 atoms): 168 to 424 s each on 16 vCPUs (AMD EPYC, Intel Xeon)."]}